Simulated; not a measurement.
{"formula": "MnPd6Ga3", "space_group": "P2_1/m", "property": "magnetic ground state among collinear orders", "method": {"name": "r²SCAN", "program": "dft", "known_error": "On metals of V to Ni other than oxides and halides in our tests, it told rightly whether a magnet has a net moment or is an antiferromagnet in 82 of 96, made strong magnets' net moments 14% too large on average, and gave moments to 13 of 22 that have no magnetic order. Its competing phases and elements may have used any of our builds. Put on one zero, their energies agreed within 0.13 meV per atom in nine of ten, but about one magnetic run in fifty ended in another state."}, "notes": ["The moments are spins alone, and a site's is that within a sphere whose radius is about 0.4 of its atom's shortest bond.", "A label such as Pd5 counts that element's sites, in the structure's order.", "Plain r²SCAN's moments in the antiferromagnetic metals that we tested were about right where the measured ones are large, but 1 to 2 μB too high where those are about 2 μB or less. Plain r²SCAN also gives moments, small or large, to many metals that have no magnetic order."], "caution": "Some of these results are doubtful; see the notes after them.", "structure": {"cell": {"a": 8.282, "b": 4.003, "c": 8.949, "beta": 97.37}, "sites": [["Mn", "2e", 0.0501, 0.25, 0.3987], ["Pd", "2e", 0.1737, 0.25, 0.709], ["Pd", "2e", 0.37, 0.25, 0.314], ["Pd", "2e", 0.5607, 0.25, 0.9055], ["Pd", "2e", 0.7303, 0.25, 0.4829], ["Pd", "2e", 0.8615, 0.25, 0.782], ["Pd", "2e", 0.9201, 0.25, 0.0948], ["Ga", "2e", 0.2229, 0.25, 0.0406], ["Ga", "2e", 0.4537, 0.25, 0.6079], ["Ga", "2e", 0.6426, 0.25, 0.1896]], "relaxed_in": "r²SCAN", "starting_structure": "a calculated one from the Alexandria database"}, "values": {"magnetic_order": "antiferromagnetic", "kind_of_order_is_decided_in_this_method": true, "net_moment_μB_per_formula_unit": 0.0, "site_moments_μB": {"Mn": [4.24, -4.24], "Pd5": [0.1, -0.1]}, "list_of_orders": [{"order": "the ground state's order (spins opposed in all of the Mn–Mn pairs at 2.97 Å, all at 7.30 Å and none at 7.63 Å)", "energy_meV_per_magnetic_atom": -52}, {"order": "spins opposed in all of the Mn–Mn pairs at 2.97 Å, none at 7.30 Å and none at 7.63 Å", "energy_meV_per_magnetic_atom": -46}, {"order": "spins opposed in all of the Mn–Mn pairs at 2.97 Å, all at 7.30 Å and all at 7.63 Å", "energy_meV_per_magnetic_atom": -42}, {"order": "spins opposed in all of the Mn–Mn pairs at 2.97 Å, none at 7.30 Å and all at 7.63 Å", "energy_meV_per_magnetic_atom": -42}, {"order": "parallel spins", "energy_meV_per_magnetic_atom": 0}]}, "ground_state": {"method": "r²SCAN", "program": "dft", "energy_above_hull_meV_per_atom": 54}, "notes_on_the_results": {"notes": ["By their coarse meshes of k-points, the list's energies can be several meV off.", "Spins are opposed in all of the Mn–Mn pairs at 2.89 Å and in none at 4.00 Å. The spins form alternating (120) layers, 1.9 Å apart.", "This is the lowest state found from nine collinear starts. The list's distances and energies, per Mn, are from rougher runs with fewer k-points, on the structure relaxed from parallel spins. With the two compared states relaxed and with the full k-points, this state lies 60 meV per Mn below parallel spins. The list leaves out further states, from −9.5 up."]}}